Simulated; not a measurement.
{"formula": "Sr2Zr7O16", "space_group": "R-3", "property": "surface energy and band edges", "of": {"face": "(0 1 -1 2)", "termination": "O, with O at 0.86 Å, O at 1.05 Å, Zr at 1.24 Å and Sr at 1.58 Å beneath it as cut"}, "method": {"name": "r²SCAN on a slab, with HSE06 for the band edges that are marked so", "program": "dft", "known_error": "In our tests on ten faces, ionisation energies were on average 0.4 eV off in HSE06 and 0.8 in r²SCAN, and up to 1.1 and 1.7 too low (MgO), and seven faces' affinities 0.3 and 0.4 eV off on average, and up to 0.9 and 1.2; the surface energy is untested."}, "notes": ["The band edges are the crystal's own, and leave out the face's states in the gap.", "The cut isn't flat, but goes round some atoms.", "The cut breaks 12.9 Zr–O (2.08 to 2.29 Å) and 9.7 Sr–O (2.58 to 2.60 Å) bonds per nm², for the two new faces together.", "The slab is bare and stoichiometric. A learned potential (PET-OMat) chose its cut and starting positions, from which r²SCAN relaxed it, with its middle held. A reconstruction may have been missed.", "The remaining notes are on the crystal's structure and ground state.", "The gap in r²SCAN is typically 20 to 30% too narrow, by our tests."], "structure": {"cell": {"a": 6.417, "c": 26.833}, "sites": [["Sr", "6c", 0, 0, 0.3335], ["Zr", "3a", 0, 0, 0], ["Zr", "18f", 0.0015, 0.3715, 0.885], ["O", "6c", 0, 0, 0.2367], ["O", "6c", 0, 0, 0.4283], ["O", "18f", 0.0057, 0.2802, 0.9577], ["O", "18f", 0.0135, 0.2898, 0.1367]], "relaxed_in": "r²SCAN", "starting_structure": "a calculated one from the Materials Project", "slab": {"atoms": 75, "thickness_A": 15.4, "surface_cell": {"a": 6.42, "b": 9.68, "gamma": 90.0}}}, "values": {"surface_energy_J_per_m2": 1.68, "ionisation_energy_eV": 7.17, "electron_affinity_eV": 2.58, "ionisation_energy_hse06_eV": 7.93, "electron_affinity_hse06_eV": 2.26, "gap_at_face_eV": 3.53, "filled_surface_states_above_valence_top_eV": 0.78, "empty_surface_states_below_conduction_bottom_eV": 0.27, "tensile_surface_stress_averaged_over_directions_N_per_m": 1.1, "outer_atoms_move_out_from_slab_middle_A": {"O": -0.04}}, "ground_state": {"method": "r²SCAN", "program": "dft", "energy_above_hull_meV_per_atom": 0, "magnetic_order": "none"}, "notes_on_the_results": {"notes": ["Another cut of this face gives 1.52 J/m²."]}, "run_times": {"this_property": ["The learned potential PET-OMat, first guess at the structure, which DFT may not use (25 atoms): 15 s on 4 vCPUs (AMD EPYC).", "The learned potential PET-OMat, screening and relaxations of candidate slabs, 4 runs: from 2.5 min (at most 128 atoms, 1 face) to 14 min (at most 128 atoms, 13 faces) on 16 vCPUs, summing to 22 min.", "r²SCAN relaxation in a fixed cell (100 atoms, 4 k-points, cell with vacuum, 5 steps): 5 s on one H100 GPU.", "r²SCAN relaxation in a fixed cell, 7 runs (cell with vacuum): from 29 s (75 atoms, 6 k-points, 7 steps) to 3.1 min (150 atoms, 6 k-points, 5 steps) on 16 vCPUs, summing to 12 min.", "r²SCAN single point, 14 runs: from 7 s (50 atoms, 4 k-points, cell with vacuum) to 3.5 min (150 atoms, 6 k-points, cell with vacuum) on 16 vCPUs, summing to 13 min.", "r²SCAN single point, 2 runs (25 atoms): 8 s (48 k-points) and 31 s (60 k-points) on 4 vCPUs.", "r²SCAN single point with band energies, 4 runs (cell with vacuum): from 1.8 min to 4.9 min (both of those: 150 atoms, 6 k-points, bands at 14 k-points) on 16 vCPUs, summing to 11 min.", "r²SCAN single point with band energies (25 atoms, 25 k-points, bands at 1 k-point): 10 s on 4 vCPUs (Intel Xeon).", "HSE06 single point with band energies (25 atoms, 25 k-points, bands at 3 k-points): 17 s on 16 vCPUs (AMD EPYC).", "HSE06 single point, 4 runs (cell with vacuum): from 34 s (50 atoms, 4 k-points) to 4.7 min (100 atoms, 4 k-points) on 16 vCPUs, summing to 11 min.", "Together these used 19 vCPU-hours and 5 s of an H100.", "These runs were for 4 cuts of its faces together."]}}